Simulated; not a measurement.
{"formula": "HfZrRh2", "space_group": "Amm2", "property": "Bader charges", "method": {"name": "r²SCAN, with Bader's analysis of the density", "program": "our DFT code", "known_error": "In our tests on over 100 crystals, our DFT code's and VASP's mean charges of an element differed by 0.01 e in the median, and by about 0.3 e at most, in perchlorates, where our DFT code's match a calculation with all the electrons."}, "notes": ["A Bader charge is not an oxidation state: in a salt it's usually smaller, and in an alloy it also counts how the atoms share the space.", "Our own script averages the atoms' charges, and gives any maximum of the density on a bond between two like atoms of a non-metal or metalloid to those atoms.", "Electrons between the atoms, as in an electride, count as an atom's unless the density has a maximum there.", "The values leave out spin–orbit coupling."], "caution": "The crystal's structure or ground state is in some doubt; see the notes after the results.", "values": {"mean_charges_e": {"Hf": 1.6, "Zr": 1.59, "Rh": -1.6}, "mean_basin_volumes_Å3": {"Hf": 13.8, "Zr": 13.6, "Rh": 21.8}}, "structure": {"cell": {"a": 4.462, "b": 3.177, "c": 10.025}, "sites": [["Hf", "2a", 0, 0, 0], ["Zr", "2b", 0.5, 0, 0.2815], ["Rh", "2a", 0, 0, 0.7324], ["Rh", "2b", 0.5, 0, 0.5463]], "relaxed_in": "r²SCAN", "starting_structure": "a calculated one from the Open Quantum Materials Database"}, "ground_state": {"method": "r²SCAN", "program": "our DFT code", "energy_above_hull_meV_per_atom": 54, "magnetic_order": "none"}, "notes_on_the_results": {"notes": ["The remaining notes are on the crystal's structure and ground state.", "The crystal lies 54 meV per atom above another structure of this formula, one from OQMD in space group Cmcm."]}, "run_times": {"this_property": ["Our DFT code, r²SCAN single point with Bader charges (4 atoms, 3,000 k-points): 69 s on 4 vCPUs (AMD EPYC)."]}}